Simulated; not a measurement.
{"material": "I4/mcm Mo₅Si₃(101) on P6/mmm NbAu₂(10-10)", "family": "joints between two conductors", "design": {"substrate": "NbAu2", "film": "Mo5Si3", "fit": 1}, "method": "One abrupt interface between two stoichiometric slabs in vacuum, at 0 K, with the film strained to the substrate. Each crystal was relaxed beforehand in r²SCAN+rVV10 in VASP. The learned potential PET-MAD ranked its faces and endings, and with D3 chose the arrangement, and but for a ferromagnet set the film's thinning and inner displacements and each slab's far face, which DFT holds as they are. r²SCAN+rVV10 in our DFT code (PAW, 480 eV, dipole correction) relaxed up to 6 Å on each side of the interface, and the same atoms of each slab alone, for up to three pairs of endings. The values are those of the pair with the highest work of separation less what its two cuts cost in the potential.", "check_against_measurements": {"summary": "The works were compared with published values for 30 pairs. The 6 pairs of solid elements, whose values rest on estimated surface energies, were 0.27 J/m² off (root mean square), but the 24 of a metal on a carbide, nitride or boride, mostly measured as liquid drops and then raised by 28% (the median by which the solid metals' calculated surface energies exceed their liquids' measured surface tensions), were 1.3 J/m² too high on average, and their differences hardly beat predicting none (1.15 against 1.26 J/m²). The work functions of 41 faces, nearly all of elements, were 0.31 eV off, and 0.11 eV too low on average. Works between other compounds, and the distance, are unchecked. About a fifth of the library was added after this comparison: most of its magnets, ordered alloys and semimetals, every crystal of over 24 atoms, and those with Pr, Nd or a noble gas.", "properties": {"work of separation": {"bar": "missed, with an error in a change of 1.18 J/m², against a bar of 0.45 and 1.44 for predicting no change", "least_change_taken_as_resolved": "1.45 J/m²"}, "contact potential": {"bar": "missed, with an error in a change of 0.41 eV, against a bar of 0.30 and 0.82 for predicting no change", "least_change_taken_as_resolved": "0.45 eV"}}}, "known_limit": "Where a line on other endings gives only their values, their warnings weren't printed. Such an ending may have a field, charge in its bands, next to no gap or rearranged atoms, as about half of those in a test of junctions did.", "warnings": ["Nothing tests whether the two crystals would react, or whether this interface could be grown. Other faces, endings or oxygen contents can give very different values."], "substrate": {"formula": "NbAu2", "space_group": "P6/mmm", "lattice_lengths_A": [4.65, 4.65, 2.733], "face": "(10-10)", "cells_in_the_ending": 1, "outer_planes_before_relaxing": "Nb, Au at 1.3 Å, Au at 2.7 Å", "bare_work_function_eV": 4.1}, "film": {"formula": "Mo5Si3", "space_group": "I4/mcm", "lattice_lengths_A": [9.634, 9.634, 4.892], "face": "(101)", "cells_in_the_ending": 1, "outer_planes_before_relaxing": "MoSi, Mo₂Si at 0.4 Å, Si at 0.7 Å, Mo at 1.1 Å", "bare_work_function_eV": 4.52}, "fit": "1 cell of Mo₅Si₃(101) on 4 of NbAu₂(10-10), with [11-1] along [1-216], in 50.8 Å² and 84 atoms; the film is strained by +1.2% and −3.5% in the plane and +0.9% along its normal", "values": {"work_of_separation_J_per_m2": 5.1, "shortest_distance_across_A": 2.45, "contact_potential_eV": 0.42}, "standard_errors": {"work_of_separation_J_per_m2": 0.07, "contact_potential_eV": 0.13, "shortest_distance_across_A": 0.08}, "definitions": {"work_of_separation_J_per_m2": "The energy to part the interface into two relaxed slabs, with the film still strained.", "shortest_distance_across_A": "The shortest distance between an atom of the substrate and one of the film.", "contact_potential_eV": "The film's work function less the substrate's, on the bare faces that join.", "standard_errors": "Rough allowances for tied endings, a field in a slab or charge in r²SCAN's bands. They aren't statistical, and leave out the method's own error."}, "search": ["the learned potential PET-MAD, with D3's dispersion, relaxed 72 placings of 9 pairs of endings, and has a work of separation of 5.40 J/m² for this one", "NbAu₂ ends, before relaxing and in one cell of its face, in Nb, Au at 1.3 Å, Au at 2.7 Å", "Mo₅Si₃ ends, before relaxing and in one cell of its face, in MoSi, Mo₂Si at 0.4 Å, Si at 0.7 Å, Mo at 1.1 Å"], "other_endings": ["in the same DFT with Mo₅Si₃ ending in Mo, Mo at 0.7 Å, MoSi at 1.2 Å, Mo₂Si at 1.5 Å, which ranks 0.13 J/m² behind: contact potential +0.17 eV and work of separation 4.97 J/m²", "in the same DFT with Mo₅Si₃ ending in Mo, MoSi at 0.5 Å, Mo₂Si at 0.8 Å, Si at 1.1 Å, which ranks 0.52 J/m² behind: contact potential +0.52 eV and work of separation 4.40 J/m²", "another pair of endings ties with the first, in this ranking or in the potential's alone, so its values could have come first"], "bonding": "shortest distance across 2.45 Å (Si–Nb, the film's atom first); contacts within 1.17 times their covalent radii and 0.7 Å of both atoms' shortest: Si–Nb 17.7 per nm² at 2.45–3.19 Å, Si–Au 2.0 per nm² at 2.53 Å, Mo–Nb 19.7 per nm² at 2.70–3.18 Å, Mo–Au 5.9 per nm² at 2.80–2.96 Å", "structure": {"cell_A": [[5.467, 4.65, 0.0], [-5.467, 4.65, 0.0], [0.0, 0.0, 38.4]], "symbols": "Au Au Nb Au Au Nb Au Au Nb Au Au Nb Au Au Nb Au Au Nb Au Au Nb Au Au Nb Au Au Nb Au Au Nb Au Au Nb Au Au Nb Mo Mo Si Mo Mo Si Mo Si Mo Mo Si Mo Mo Si Mo Si Mo Mo Si Mo Mo Si Mo Si Mo Mo Si Mo Mo Si Mo Si Mo Mo Si Mo Mo Si Mo Si Mo Mo Si Mo Mo Si Mo Si", "substrate_atoms": 36, "positions_from_the_learned_potential_A": [[-1.36, 4.65, 7.07], [-1.36, 6.98, 8.44], [-2.73, 4.66, 9.72], [-1.37, 6.98, 11.11], [4.1, 4.65, 12.4], [-2.72, 6.97, 13.77], [-1.37, 4.57, 15.11], [-1.4, 6.94, 16.45], [-2.88, 4.73, 17.65], [-4.09, 4.65, 7.07], [1.37, 2.33, 8.44], [0.0, 0.0, 9.72], [1.37, 2.33, 11.11], [1.37, 4.65, 12.4], [0.01, 2.32, 13.77], [-4.1, 4.65, 15.03], [1.33, 2.36, 16.47], [0.01, 9.18, 17.46], [1.38, 4.65, 7.07], [1.37, 6.98, 8.44], [0.0, 4.66, 9.72], [1.37, 6.98, 11.11], [-4.1, 4.65, 12.4], [-0.04, 6.98, 13.78], [1.33, 4.64, 15.05], [1.39, 6.93, 16.44], [-0.18, 4.74, 18.32], [4.11, 4.65, 7.07], [-1.36, 2.33, 8.44], [2.74, 4.66, 9.72], [-1.37, 2.33, 11.11], [-1.37, 4.65, 12.4], [2.72, 6.98, 13.77], [4.06, 4.74, 15.08], [-1.35, 2.37, 16.78], [2.66, 4.61, 17.63], [-4.46, 4.71, 31.33], [2.33, 4.42, 30.8], [-2.25, 3.7, 30.76], [-2.02, 6.16, 30.31], [1.25, 6.84, 30.37], [1.04, 2.34, 30.5], [-1.35, 1.47, 30.06], [-0.88, 8.32, 30.02], [-0.13, 4.36, 29.54], [-4.22, 4.78, 28.87], [2.04, 5.31, 28.43], [2.52, 2.91, 28.25], [0.06, 6.9, 28.14], [0.04, 2.25, 28.12], [-2.49, 2.93, 27.99], [-1.97, 5.32, 27.74], [4.28, 4.81, 27.35], [0.14, 4.33, 26.69], [0.91, 8.45, 26.26], [1.41, 1.55, 26.05], [-1.09, 6.9, 25.93], [-1.09, 2.24, 25.93], [1.88, 6.2, 25.82], [2.38, 3.81, 25.57], [-2.33, 4.33, 25.18], [4.5, 4.81, 24.49], [-0.2, 5.33, 24.09], [0.31, 2.94, 23.9], [-2.2, 6.9, 23.72], [-2.23, 2.24, 23.77], [0.75, 7.6, 23.62], [-4.21, 5.33, 23.35], [2.04, 4.78, 23.04], [-2.07, 4.3, 22.34], [4.16, 3.8, 21.82], [-0.8, 1.57, 21.79], [2.07, 2.27, 21.51], [2.1, 6.89, 21.57], [-0.33, 6.18, 21.42], [0.01, 3.76, 20.97], [-4.5, 4.27, 20.61], [2.11, 4.8, 20.22], [-2.27, 5.27, 20.01], [-1.97, 2.87, 19.57], [0.98, 2.1, 19.21], [1.09, 6.96, 18.97], [-1.45, 7.44, 19.25], [4.41, 5.25, 19.52]], "relaxed_positions_A": [[-1.36, 4.65, 7.07], [-1.36, 6.98, 8.44], [-2.73, 4.66, 9.72], [-1.37, 6.98, 11.11], [4.1, 4.65, 12.4], [-2.71, 6.99, 13.77], [-1.37, 4.63, 15.12], [-1.41, 6.97, 16.49], [-2.86, 4.73, 17.67], [-4.09, 4.65, 7.07], [1.37, 2.33, 8.44], [0.0, 0.0, 9.72], [1.37, 2.33, 11.11], [1.37, 4.65, 12.4], [-0.04, 2.33, 13.83], [-4.11, 4.67, 15.04], [1.32, 2.39, 16.5], [0.03, 9.23, 17.5], [1.38, 4.65, 7.07], [1.37, 6.98, 8.44], [0.0, 4.66, 9.72], [1.37, 6.98, 11.11], [-4.1, 4.65, 12.4], [-0.05, 6.98, 13.81], [1.33, 4.66, 15.06], [1.36, 6.95, 16.46], [-0.12, 4.63, 18.25], [4.11, 4.65, 7.07], [-1.36, 2.33, 8.44], [2.74, 4.66, 9.72], [-1.37, 2.33, 11.11], [-1.37, 4.65, 12.4], [2.76, 7.0, 13.79], [4.05, 4.72, 15.08], [-1.39, 2.37, 16.69], [2.68, 4.64, 17.71], [-4.4, 4.66, 31.42], [2.39, 4.36, 30.9], [-2.2, 3.64, 30.85], [-1.96, 6.11, 30.4], [1.31, 6.79, 30.46], [1.09, 2.28, 30.59], [-1.3, 1.42, 30.15], [-0.82, 8.27, 30.11], [-0.07, 4.3, 29.63], [-4.16, 4.73, 28.96], [2.1, 5.26, 28.52], [2.58, 2.85, 28.34], [0.12, 6.84, 28.24], [0.1, 2.2, 28.22], [-2.44, 2.88, 28.08], [-1.91, 5.26, 27.84], [4.34, 4.75, 27.45], [0.2, 4.28, 26.78], [0.97, 8.4, 26.36], [1.47, 1.49, 26.14], [-1.03, 6.84, 26.02], [-1.04, 2.19, 26.03], [1.93, 6.14, 25.91], [2.43, 3.75, 25.66], [-2.27, 4.28, 25.27], [4.55, 4.75, 24.58], [-0.16, 5.3, 24.18], [0.36, 2.91, 23.96], [-2.15, 6.85, 23.77], [-2.17, 2.17, 23.85], [0.81, 7.57, 23.7], [-4.15, 5.29, 23.44], [2.08, 4.73, 23.17], [-2.03, 4.24, 22.4], [4.19, 3.75, 21.86], [-0.74, 1.51, 21.87], [2.07, 2.22, 21.57], [2.15, 6.8, 21.63], [-0.28, 6.12, 21.52], [-0.04, 3.7, 20.91], [-4.44, 4.17, 20.69], [2.14, 4.7, 20.35], [-2.21, 5.19, 20.07], [-1.98, 2.74, 19.57], [1.02, 2.01, 19.25], [1.09, 6.89, 18.97], [-1.41, 7.35, 19.3], [4.45, 5.14, 19.64]], "largest_force_eV_per_A": 0.065}, "run_times": ["structure search with the learned potential PET-MAD and D3 (84 atoms): 266 s on 16 vCPUs (Intel Xeon).", "r²SCAN+rVV10 relaxation of a slab in our DFT code, 7 runs (36 to 84 atoms): 31 to 237 s each on 16 vCPUs (AMD EPYC).", "r²SCAN+rVV10 single point of a slab in our DFT code, 7 runs (36 to 84 atoms): 39 to 411 s each on 16 vCPUs (AMD EPYC, Intel Xeon)."]}